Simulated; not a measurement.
{"formula": "SnO", "space_group": "I4/m", "property": "orbital make-up of the electronic states", "method": {"name": "r²SCAN+rVV10, with Löwdin's projections of the states", "program": "our DFT code", "known_error": "In our tests on 61 crystals, our DFT code and VASP agreed within 0.05 eV on a centre and 1 point on a share nine times in ten, but another choice of orbitals often changes a share by 10 to 60% of itself, and typically moves a centre by 0.1 eV, or by 0.3 for an early metal's d and 0.7 for a metal's p."}, "notes": ["Our DFT code projects the states on free atoms' orbitals, made orthogonal by Löwdin's method, and our own script averages over energy, so counts and shares are approximate.", "A shell's centre is the mean energy of the middle 80% of its filled states, over all its element's atoms, and its marks are the means around their 10% and 90% points. Its count includes its share of the bonds, so a formally empty shell has one too.", "What a shell has below the lowest energy that is counted, as in the 2s bands of N, O and F, is left out, so its count can be short.", "Energies are from the valence-band top, and states are counted down to −12 eV, or −17 for Sn 5s. A shell may have gaps between its marks, so its centre is a mean and needn't be a level. Weight in a distant band can pull a mark far out, and the centre too.", "The shares of the highest filled and the lowest empty state are means over any states that are degenerate with them. Those within 0.3 eV can differ, since a flatter band nearby can outweigh that state.", "The rest of the states lies in shells that aren't named, such as most elements' outer s, or in no orbital, as between the atoms.", "These states are calculated without spin–orbit coupling, which would split Sn 5p.", "The remaining notes are on the crystal's structure and ground state.", "The gap in r²SCAN+rVV10 is typically 20 to 30% too narrow, by our tests."], "caution": "The crystal's structure or ground state is in some doubt; see the notes after the results.", "structure": {"cell": {"a": 10.251, "c": 3.256}, "sites": [["Sn", "8h", 0.0548, 0.2678, 0], ["O", "8h", 0.1217, 0.6287, 0]], "relaxed_in": "r²SCAN+rVV10", "starting_structure": "a calculated one from the Alexandria database"}, "values": {"filled_shells": {"Sn 5s": {"electrons_per_atom": 1.5, "centre_eV": -4.98, "lower_mark_eV": -8.3, "upper_mark_eV": -0.9}, "Sn 5p": {"electrons_per_atom": 1.3, "centre_eV": -3.48, "lower_mark_eV": -6.5, "upper_mark_eV": -1.0}, "O 2p": {"electrons_per_atom": 5.0, "centre_eV": -4.36, "lower_mark_eV": -7.6, "upper_mark_eV": -2.0}}, "shares_within_0.3_eV_of_the_valence_band_top_percent": {"Sn 5s": 46, "Sn 5p": 29, "O 2p": 24, "the rest": 1}, "shares_within_0.3_eV_of_the_conduction_band_bottom_percent": {"Sn 5p": 68, "O 2p": 13, "Sn 5s": 4, "the rest": 15}, "shares_of_the_highest_filled_state_percent": {"Sn 5s": 49, "Sn 5p": 28, "O 2p": 23, "the rest": 1}, "shares_of_the_lowest_empty_state_percent": {"Sn 5p": 69, "O 2p": 14, "Sn 5s": 3, "the rest": 15}}, "ground_state": {"method": "r²SCAN+rVV10", "program": "our DFT code", "energy_above_hull_meV_per_atom": 162, "magnetic_order": "none"}, "notes_on_the_results": {"notes": ["The remaining notes are on the crystal's structure and ground state.", "Another structure of this formula, a measured one (COD 1100021) in space group P4/nmm, lies 123 meV per atom below the crystal."]}, "run_times": {"this_property": ["Our DFT code, r²SCAN+rVV10 single point with density of states (8 atoms, 8×8×8 k-mesh, 18×18×18 k-mesh for the density of states): 34 s on 16 vCPUs (AMD EPYC)."]}}